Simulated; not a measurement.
{"material": "amorphous La₀.₈Mg₀.₂O₁.₀₂N₀.₂₅ on GaN", "family": "amorphous insulators on GaN and silicon carbide", "design": {"channel": "GaN", "host": "La", "guest": "Mg", "share": 0.2, "nitrogen": 0.2}, "what": "one periodic stack of amorphous La₀.₈Mg₀.₂O₁.₀₂N₀.₂₅ and GaN(0001), with two interfaces", "formula": "Ga120La36Mg9H18N134O51", "method": "Quenched from the melt with the learned potential PET-MAD, and partly relaxed in r²SCAN with the channel's inner planes held. The barriers use this stack's line-up, HSE06 edges for the channel, and dielectric-dependent PBE0 edges for the vibrating glass. The channel is two mirrored halves, whose backs are capped with hydrogen and face each other across a gap.", "check_against_measurements": {"summary": "Barriers for holes were compared with 18 photoemission values from three groups, mostly of simple oxides on GaN. A change of insulator within one group's values was 0.63 eV off, against 1.03 eV for predicting no change, but among the metal oxides alone it was hardly better than predicting no change. Barriers for electrons failed the same check (1.6 eV off, no better than no change), and oxynitrides, the interface's own dipole and the other properties are unchecked.", "properties": {"barrier for holes": {"bar": "missed, with an error in a change of 0.63 eV, where 0.5 was allowed and predicting no change gives 1.03", "least_change_taken_as_resolved": "0.65 eV"}}, "failed": {"barrier for electrons": "an error in a change of 1.63 eV, against a bar of 0.50 and 1.60 for predicting no change"}}, "known_limit": "Against 12 measured cases on GaN and SiC, ten of this method's conduction edges were within about 0.8 eV, as often high as low. MgO's was about 3 eV too low, and that of an oxide of Al and Ti 1.5 eV too high. So a change in the barrier for electrons between insulators was no better than predicting none.", "caveats": ["By our own rule, a cell is partly crystallised if its cations' strongest Bragg peak is over half a perfect crystal's. Glassy ones have 0.15 to 0.4 of it, and some lie between.", "The hybrid's gaps of these glasses can miss those of real films by about 2 eV either way. Silica's is 9.9 eV against a measured 8.9 (Afanas'ev and Stesmans, 2000), and MgO's barriers on GaN are 2.3 eV for holes and 0.1 for electrons, against a measured 1.2 and 2.8 (Supardan and colleagues, 2019)."], "against_photoemission": "This very pair wasn't compared. In the check's La₂O₃ on GaN, the barrier for holes is 0.97 eV below one group's measured value. Nitrogen moves the valence edge, and this design may miss by another amount.", "quench_ps": 13.8, "partly_crystallised": false, "strongest_bragg_peak_of_the_cations": 0.326, "barriers_ev": {"electrons": 0.294, "holes": 0.006}, "r2scan_gap_at_one_k_point_ev": 0.099, "largest_force_left_ev_angstrom": 0.524, "structure_from_learned_potential": {"lattice_angstrom": [[9.567, 5.524, 0.0], [-9.567, 5.524, 0.0], [0.0, 0.0, 49.104]], "sites_fractional": [["Ga", 0.99, 0.4848, 0.5714], ["Ga", 0.175, 0.8206, 0.571], ["Ga", 0.0038, 0.987, 0.5751], ["Ga", 0.1714, 0.3434, 0.5714], ["Ga", 0.325, 0.6875, 0.5702], ["Ga", 0.352, 0.1638, 0.5703], ["Ga", 0.5013, 0.4997, 0.5741], ["Ga", 0.659, 0.8279, 0.5715], ["Ga", 0.5004, 0.0124, 0.5693], ["Ga", 0.6446, 0.3096, 0.5644], ["Ga", 0.8308, 0.6521, 0.5717], ["Ga", 0.8325, 0.1619, 0.5725], ["N", 0.1491, 0.6494, 0.5556], ["N", 0.3249, 0.9905, 0.5558], ["N", 0.1742, 0.1674, 0.5633], ["N", 0.3388, 0.5148, 0.5611], ["N", 0.5008, 0.8416, 0.5579], ["N", 0.4939, 0.3396, 0.5558], ["N", 0.6679, 0.6641, 0.5599], ["N", 0.8372, 0.9937, 0.5614], ["N", 0.6739, 0.1602, 0.5549], ["N", 0.8218, 0.4827, 0.5583], ["N", 0.0018, 0.822, 0.5607], ["N", 0.9991, 0.3247, 0.5586], ["Ga", 0.1644, 0.6647, 0.517], ["Ga", 0.3319, 0.9983, 0.5169], ["Ga", 0.1674, 0.1664, 0.5195], ["Ga", 0.335, 0.5027, 0.5193], ["Ga", 0.5005, 0.8345, 0.518], ["Ga", 0.4984, 0.3351, 0.5167], ["Ga", 0.6667, 0.6658, 0.5191], ["Ga", 0.8341, 0.9994, 0.5196], ["Ga", 0.6682, 0.1648, 0.5163], ["Ga", 0.8335, 0.4991, 0.518], ["Ga", 0.0007, 0.832, 0.5193], ["Ga", 0.9993, 0.3324, 0.5185], ["N", 0.0, 0.5, 0.5055], ["N", 0.1667, 0.8333, 0.5055], ["N", 0.0, 0.0, 0.5055], ["N", 0.1667, 0.3333, 0.5055], ["N", 0.3333, 0.6667, 0.5055], ["N", 0.3333, 0.1667, 0.5055], ["N", 0.5, 0.5, 0.5055], ["N", 0.6667, 0.8333, 0.5055], ["N", 0.5, 0.0, 0.5055], ["N", 0.6667, 0.3333, 0.5055], ["N", 0.8333, 0.6667, 0.5055], ["N", 0.8333, 0.1667, 0.5055], ["Ga", 0.0, 0.5, 0.4656], ["Ga", 0.1667, 0.8333, 0.4656], ["Ga", 0.0, 0.0, 0.4656], ["Ga", 0.1667, 0.3333, 0.4656], ["Ga", 0.3333, 0.6667, 0.4656], ["Ga", 0.3333, 0.1667, 0.4656], ["Ga", 0.5, 0.5, 0.4656], ["Ga", 0.6667, 0.8333, 0.4656], ["Ga", 0.5, 0.0, 0.4656], ["Ga", 0.6667, 0.3333, 0.4656], ["Ga", 0.8333, 0.6667, 0.4656], ["Ga", 0.8333, 0.1667, 0.4656], ["N", 0.1667, 0.6667, 0.4526], ["N", 0.3333, 1.0, 0.4526], ["N", 0.1667, 0.1667, 0.4526], ["N", 0.3333, 0.5, 0.4526], ["N", 0.5, 0.8333, 0.4526], ["N", 0.5, 0.3333, 0.4526], ["N", 0.6667, 0.6667, 0.4526], ["N", 0.8333, 1.0, 0.4526], ["N", 0.6667, 0.1667, 0.4526], ["N", 0.8333, 0.5, 0.4526], ["N", 0.0, 0.8333, 0.4526], ["N", 1.0, 0.3333, 0.4526], ["Ga", 0.1667, 0.6667, 0.4127], ["Ga", 0.3333, 1.0, 0.4127], ["Ga", 0.1667, 0.1667, 0.4127], ["Ga", 0.3333, 0.5, 0.4127], ["Ga", 0.5, 0.8333, 0.4127], ["Ga", 0.5, 0.3333, 0.4127], ["Ga", 0.6667, 0.6667, 0.4127], ["Ga", 0.8333, 1.0, 0.4127], ["Ga", 0.6667, 0.1667, 0.4127], ["Ga", 0.8333, 0.5, 0.4127], ["Ga", 0.0, 0.8333, 0.4127], ["Ga", 1.0, 0.3333, 0.4127], ["N", 0.0, 0.5, 0.3997], ["N", 0.1667, 0.8333, 0.3997], ["N", 0.0, 0.0, 0.3997], ["N", 0.1667, 0.3333, 0.3997], ["N", 0.3333, 0.6667, 0.3997], ["N", 0.3333, 0.1667, 0.3997], ["N", 0.5, 0.5, 0.3997], ["N", 0.6667, 0.8333, 0.3997], ["N", 0.5, 0.0, 0.3997], ["N", 0.6667, 0.3333, 0.3997], ["N", 0.8333, 0.6667, 0.3997], ["N", 0.8333, 0.1667, 0.3997], ["Ga", 0.0, 0.5, 0.3598], ["Ga", 0.1667, 0.8333, 0.3598], ["Ga", 0.0, 0.0, 0.3598], ["Ga", 0.1667, 0.3333, 0.3598], ["Ga", 0.3333, 0.6667, 0.3598], ["Ga", 0.3333, 0.1667, 0.3598], ["Ga", 0.5, 0.5, 0.3598], ["Ga", 0.6667, 0.8333, 0.3598], ["Ga", 0.5, 0.0, 0.3598], ["Ga", 0.6667, 0.3333, 0.3598], ["Ga", 0.8333, 0.6667, 0.3598], ["Ga", 0.8333, 0.1667, 0.3598], ["N", 0.1667, 0.6667, 0.3468], ["N", 0.3333, 1.0, 0.3468], ["N", 0.1667, 0.1667, 0.3468], ["N", 0.3333, 0.5, 0.3468], ["N", 0.5, 0.8333, 0.3468], ["N", 0.5, 0.3333, 0.3468], ["N", 0.6667, 0.6667, 0.3468], ["N", 0.8333, 1.0, 0.3468], ["N", 0.6667, 0.1667, 0.3468], ["N", 0.8333, 0.5, 0.3468], ["N", 0.0, 0.8333, 0.3468], ["N", 1.0, 0.3333, 0.3468], ["H", 0.3333, 1.0, 0.326], ["H", 0.1667, 0.1667, 0.326], ["H", 0.3333, 0.5, 0.326], ["H", 0.5, 0.8333, 0.326], ["H", 0.6667, 0.6667, 0.326], ["H", 0.6667, 0.1667, 0.326], ["H", 0.8333, 0.5, 0.326], ["H", 0.0, 0.8333, 0.326], ["H", 1.0, 0.3333, 0.326], ["Ga", 0.9867, 0.4744, 0.002], ["Ga", 0.1665, 0.8394, 0.0005], ["Ga", 0.0042, 0.0058, 0.9975], ["Ga", 0.1838, 0.3361, 0.9993], ["Ga", 0.3185, 0.6619, 0.0002], ["Ga", 0.3579, 0.1714, 0.0001], ["Ga", 0.5053, 0.5096, 0.9988], ["Ga", 0.665, 0.8365, 0.0096], ["Ga", 0.5164, 0.0119, 0.9997], ["Ga", 0.6476, 0.3239, 0.0001], ["Ga", 0.8443, 0.6691, 0.9991], ["Ga", 0.8468, 0.1931, 0.9992], ["N", 0.1514, 0.6614, 0.0124], ["N", 0.3405, 0.9964, 0.0133], ["N", 0.1779, 0.164, 0.0107], ["N", 0.3403, 0.5085, 0.0128], ["N", 0.4927, 0.8304, 0.0132], ["N", 0.5005, 0.3487, 0.0156], ["N", 0.6758, 0.6726, 0.0123], ["N", 0.8352, 0.0102, 0.0105], ["N", 0.6758, 0.1738, 0.0145], ["N", 0.8256, 0.4935, 0.0121], ["N", 0.0004, 0.8399, 0.0128], ["N", 0.019, 0.3311, 0.016], ["Ga", 0.1641, 0.666, 0.0528], ["Ga", 0.3342, 0.9998, 0.053], ["Ga", 0.1689, 0.1669, 0.0518], ["Ga", 0.3341, 0.5004, 0.0527], ["Ga", 0.4957, 0.8329, 0.0538], ["Ga", 0.5001, 0.3351, 0.054], ["Ga", 0.6672, 0.6635, 0.0535], ["Ga", 0.8374, 0.005, 0.0532], ["Ga", 0.6678, 0.1676, 0.0535], ["Ga", 0.8316, 0.4987, 0.0526], ["Ga", 0.0, 0.8343, 0.0527], ["Ga", 0.0027, 0.3331, 0.0544], ["N", 0.0, 0.5, 0.0659], ["N", 0.1667, 0.8333, 0.0659], ["N", 0.0, 0.0, 0.0659], ["N", 0.1667, 0.3333, 0.0659], ["N", 0.3333, 0.6667, 0.0659], ["N", 0.3333, 0.1667, 0.0659], ["N", 0.5, 0.5, 0.0659], ["N", 0.6667, 0.8333, 0.0659], ["N", 0.5, 0.0, 0.0659], ["N", 0.6667, 0.3333, 0.0659], ["N", 0.8333, 0.6667, 0.0659], ["N", 0.8333, 0.1667, 0.0659], ["Ga", 0.0, 0.5, 0.1058], ["Ga", 0.1667, 0.8333, 0.1058], ["Ga", 0.0, 0.0, 0.1058], ["Ga", 0.1667, 0.3333, 0.1058], ["Ga", 0.3333, 0.6667, 0.1058], ["Ga", 0.3333, 0.1667, 0.1058], ["Ga", 0.5, 0.5, 0.1058], ["Ga", 0.6667, 0.8333, 0.1058], ["Ga", 0.5, 0.0, 0.1058], ["Ga", 0.6667, 0.3333, 0.1058], ["Ga", 0.8333, 0.6667, 0.1058], ["Ga", 0.8333, 0.1667, 0.1058], ["N", 0.1667, 0.6667, 0.1188], ["N", 0.3333, 1.0, 0.1188], ["N", 0.1667, 0.1667, 0.1188], ["N", 0.3333, 0.5, 0.1188], ["N", 0.5, 0.8333, 0.1188], ["N", 0.5, 0.3333, 0.1188], ["N", 0.6667, 0.6667, 0.1188], ["N", 0.8333, 1.0, 0.1188], ["N", 0.6667, 0.1667, 0.1188], ["N", 0.8333, 0.5, 0.1188], ["N", 0.0, 0.8333, 0.1188], ["N", 1.0, 0.3333, 0.1188], ["Ga", 0.1667, 0.6667, 0.1587], ["Ga", 0.3333, 1.0, 0.1587], ["Ga", 0.1667, 0.1667, 0.1587], ["Ga", 0.3333, 0.5, 0.1587], ["Ga", 0.5, 0.8333, 0.1587], ["Ga", 0.5, 0.3333, 0.1587], ["Ga", 0.6667, 0.6667, 0.1587], ["Ga", 0.8333, 1.0, 0.1587], ["Ga", 0.6667, 0.1667, 0.1587], ["Ga", 0.8333, 0.5, 0.1587], ["Ga", 0.0, 0.8333, 0.1587], ["Ga", 1.0, 0.3333, 0.1587], ["N", 0.0, 0.5, 0.1717], ["N", 0.1667, 0.8333, 0.1717], ["N", 0.0, 0.0, 0.1717], ["N", 0.1667, 0.3333, 0.1717], ["N", 0.3333, 0.6667, 0.1717], ["N", 0.3333, 0.1667, 0.1717], ["N", 0.5, 0.5, 0.1717], ["N", 0.6667, 0.8333, 0.1717], ["N", 0.5, 0.0, 0.1717], ["N", 0.6667, 0.3333, 0.1717], ["N", 0.8333, 0.6667, 0.1717], ["N", 0.8333, 0.1667, 0.1717], ["Ga", 0.0, 0.5, 0.2116], ["Ga", 0.1667, 0.8333, 0.2116], ["Ga", 0.0, 0.0, 0.2116], ["Ga", 0.1667, 0.3333, 0.2116], ["Ga", 0.3333, 0.6667, 0.2116], ["Ga", 0.3333, 0.1667, 0.2116], ["Ga", 0.5, 0.5, 0.2116], ["Ga", 0.6667, 0.8333, 0.2116], ["Ga", 0.5, 0.0, 0.2116], ["Ga", 0.6667, 0.3333, 0.2116], ["Ga", 0.8333, 0.6667, 0.2116], ["Ga", 0.8333, 0.1667, 0.2116], ["N", 0.1667, 0.6667, 0.2246], ["N", 0.3333, 1.0, 0.2246], ["N", 0.1667, 0.1667, 0.2246], ["N", 0.3333, 0.5, 0.2246], ["N", 0.5, 0.8333, 0.2246], ["N", 0.5, 0.3333, 0.2246], ["N", 0.6667, 0.6667, 0.2246], ["N", 0.8333, 1.0, 0.2246], ["N", 0.6667, 0.1667, 0.2246], ["N", 0.8333, 0.5, 0.2246], ["N", 0.0, 0.8333, 0.2246], ["N", 1.0, 0.3333, 0.2246], ["H", 0.3333, 1.0, 0.2454], ["H", 0.1667, 0.1667, 0.2454], ["H", 0.3333, 0.5, 0.2454], ["H", 0.5, 0.8333, 0.2454], ["H", 0.6667, 0.6667, 0.2454], ["H", 0.6667, 0.1667, 0.2454], ["H", 0.8333, 0.5, 0.2454], ["H", 0.0, 0.8333, 0.2454], ["H", 1.0, 0.3333, 0.2454], ["O", 0.8248, 0.6098, 0.6093], ["La", 0.7558, 0.4352, 0.8801], ["O", 0.4969, 0.5938, 0.6721], ["La", 0.062, 0.6753, 0.6336], ["O", 0.0298, 0.082, 0.8435], ["La", 0.3822, 0.9956, 0.632], ["N", 0.6565, 0.4042, 0.924], ["O", 0.2258, 0.8546, 0.6666], ["N", 0.7914, 0.2185, 0.7279], ["O", 0.3221, 0.0726, 0.8525], ["O", 0.8165, 0.9437, 0.6508], ["O", 0.4684, 0.5816, 0.75], ["La", 0.3602, 0.6481, 0.7873], ["O", 0.5785, 0.5033, 0.8669], ["O", 0.9684, 0.4607, 0.6097], ["N", 0.4832, 0.3475, 0.7156], ["La", 0.7258, 0.9069, 0.9452], ["La", 0.4006, 0.3307, 0.6703], ["O", 0.0785, 0.3465, 0.8532], ["O", 0.5138, 0.2232, 0.6547], ["O", 0.5232, 0.5369, 0.9603], ["Mg", 0.283, 0.9187, 0.8253], ["N", 0.1795, 0.5581, 0.6565], ["O", 0.6758, 0.2041, 0.8648], ["O", 0.7258, 0.707, 0.7142], ["La", 0.8592, 0.146, 0.8657], ["O", 0.5492, 0.1392, 0.7669], ["O", 0.2957, 0.4789, 0.9059], ["La", 0.5654, 0.6872, 0.8872], ["O", 0.7643, 0.7566, 0.9161], ["O", 0.6323, 0.8998, 0.8637], ["N", 0.0936, 0.5178, 0.7834], ["O", 0.9235, 0.7535, 0.6594], ["Mg", 0.5301, 0.5566, 0.7122], ["La", 0.6287, 0.1549, 0.6877], ["Mg", 0.1773, 0.184, 0.6162], ["O", 0.1721, 0.8722, 0.9628], ["O", 0.5004, 0.7641, 0.9248], ["La", 0.6416, 0.2306, 0.8131], ["O", 0.9861, 0.968, 0.699], ["La", 0.7139, 0.3468, 0.6226], ["La", 0.0656, 0.3147, 0.8043], ["O", 0.7939, 0.128, 0.8154], ["O", 0.5866, 0.9933, 0.9649], ["N", 0.8093, 0.1235, 0.7119], ["Mg", 0.0462, 0.5828, 0.7492], ["La", 0.3126, 0.7455, 0.6917], ["O", 0.1577, 0.7466, 0.9122], ["La", 0.4209, 0.2809, 0.9348], ["La", 0.043, 0.8949, 0.9277], ["La", 0.1595, 0.5543, 0.8784], ["O", 0.4177, 0.8446, 0.7649], ["O", 0.1617, 0.1307, 0.9081], ["La", 0.9616, 0.7526, 0.7048], ["Mg", 0.6289, 0.9257, 0.8238], ["O", 0.5254, 0.9257, 0.7118], ["O", 0.2707, 0.6436, 0.963], ["La", 0.011, 0.5654, 0.9433], ["O", 0.1708, 0.1825, 0.6559], ["N", 0.1289, 0.187, 0.7724], ["N", 0.9049, 0.3412, 0.9685], ["N", 0.2796, 0.7759, 0.6034], ["La", 0.0042, 0.9745, 0.7999], ["O", 0.8758, 0.5949, 0.7453], ["O", 0.8481, 0.944, 0.7574], ["O", 0.4585, 0.0837, 0.9153], ["O", 0.4881, 0.9873, 0.8239], ["La", 0.6224, 0.5575, 0.8215], ["O", 0.7921, 0.4671, 0.8326], ["La", 0.0146, 0.1331, 0.7307], ["Mg", 0.6983, 0.985, 0.6278], ["O", 0.0497, 0.9875, 0.6124], ["La", 0.008, 0.3228, 0.6445], ["La", 0.6964, 0.2211, 0.9383], ["O", 0.8006, 0.1665, 0.6101], ["La", 0.7228, 0.699, 0.7625], ["N", 0.507, 0.1652, 0.5955], ["La", 0.6503, 0.0017, 0.7553], ["La", 0.0044, 0.6406, 0.8109], ["La", 0.0596, 0.2618, 0.9299], ["La", 0.6832, 0.3597, 0.7432], ["O", 0.5536, 0.9672, 0.654], ["O", 0.5985, 0.7645, 0.802], ["O", 0.1958, 0.7249, 0.8422], ["La", 0.7147, 0.694, 0.6355], ["O", 0.8104, 0.3254, 0.6608], ["Mg", 0.7006, 0.5858, 0.9406], ["N", 0.5022, 0.209, 0.9714], ["O", 0.1813, 0.3584, 0.61], ["O", 0.504, 0.4902, 0.613], ["Mg", 0.0097, 0.9769, 0.6556], ["La", 0.4679, 0.0005, 0.8728], ["La", 0.3629, 0.8705, 0.9411], ["O", 0.6162, 0.8038, 0.609], ["O", 0.8727, 0.6732, 0.9613], ["La", 0.3784, 0.3449, 0.7659], ["O", 0.1642, 0.743, 0.7256], ["N", 0.1624, 0.8907, 0.793], ["La", 0.3605, 0.5986, 0.6272], ["O", 0.8186, 0.0928, 0.917], ["N", 0.9574, 0.4192, 0.9047], ["O", 0.2289, 0.3505, 0.9619], ["O", 0.3386, 0.4415, 0.8073], ["La", 0.2349, 0.2137, 0.863], ["Mg", 0.3645, 0.5563, 0.9437], ["La", 0.7174, 0.8956, 0.6927], ["O", 0.9769, 0.0116, 0.9593], ["O", 0.8468, 0.73, 0.8037], ["N", 0.6016, 0.4126, 0.7847], ["La", 0.3054, 0.9526, 0.7561]]}, "structure_after_r2scan": {"lattice_angstrom": [[9.567, 5.524, 0.0], [-9.567, 5.524, 0.0], [0.0, 0.0, 49.104]], "sites_fractional": [["Ga", 0.988, 0.487, 0.5715], ["Ga", 0.1803, 0.8279, 0.5712], ["Ga", 0.9955, 0.9886, 0.5736], ["Ga", 0.1708, 0.342, 0.5727], ["Ga", 0.3237, 0.6884, 0.5708], ["Ga", 0.328, 0.1643, 0.5758], ["Ga", 0.5049, 0.5008, 0.5754], ["Ga", 0.6576, 0.8334, 0.5704], ["Ga", 0.51, 0.0186, 0.5703], ["Ga", 0.6502, 0.305, 0.5673], ["Ga", 0.8359, 0.6572, 0.5697], ["Ga", 0.8396, 0.164, 0.5714], ["N", 0.1489, 0.6531, 0.5558], ["N", 0.3345, 0.0034, 0.5581], ["N", 0.1624, 0.1667, 0.5602], ["N", 0.3404, 0.5153, 0.5619], ["N", 0.4973, 0.8415, 0.5574], ["N", 0.4934, 0.3323, 0.559], ["N", 0.6686, 0.6674, 0.5598], ["N", 0.8331, 0.9928, 0.5588], ["N", 0.68, 0.161, 0.5539], ["N", 0.8207, 0.4838, 0.5578], ["N", 0.0065, 0.8282, 0.5593], ["N", 0.0033, 0.3311, 0.5582], ["Ga", 0.1642, 0.6648, 0.5174], ["Ga", 0.3336, 0.0012, 0.5186], ["Ga", 0.1659, 0.1667, 0.5198], ["Ga", 0.3348, 0.5025, 0.5201], ["Ga", 0.4999, 0.8351, 0.5182], ["Ga", 0.4978, 0.3334, 0.5191], ["Ga", 0.6663, 0.6662, 0.5193], ["Ga", 0.834, 1.0, 0.519], ["Ga", 0.6684, 0.1655, 0.5163], ["Ga", 0.8324, 0.4976, 0.5182], ["Ga", 0.002, 0.8338, 0.5191], ["Ga", 0.0004, 0.3331, 0.5188], ["N", 0.0, 0.5, 0.5055], ["N", 0.1667, 0.8333, 0.5055], ["N", 0.0, 0.0, 0.5055], ["N", 0.1667, 0.3333, 0.5055], ["N", 0.3333, 0.6667, 0.5055], ["N", 0.3333, 0.1667, 0.5055], ["N", 0.5, 0.5, 0.5055], ["N", 0.6667, 0.8333, 0.5055], ["N", 0.5, 0.0, 0.5055], ["N", 0.6667, 0.3333, 0.5055], ["N", 0.8333, 0.6667, 0.5055], ["N", 0.8333, 0.1667, 0.5055], ["Ga", 0.0, 0.5, 0.4656], ["Ga", 0.1667, 0.8333, 0.4656], ["Ga", 0.0, 0.0, 0.4656], ["Ga", 0.1667, 0.3333, 0.4656], ["Ga", 0.3333, 0.6667, 0.4656], ["Ga", 0.3333, 0.1667, 0.4656], ["Ga", 0.5, 0.5, 0.4656], ["Ga", 0.6667, 0.8333, 0.4656], ["Ga", 0.5, 0.0, 0.4656], ["Ga", 0.6667, 0.3333, 0.4656], ["Ga", 0.8333, 0.6667, 0.4656], ["Ga", 0.8333, 0.1667, 0.4656], ["N", 0.1667, 0.6667, 0.4526], ["N", 0.3333, 1.0, 0.4526], ["N", 0.1667, 0.1667, 0.4526], ["N", 0.3333, 0.5, 0.4526], ["N", 0.5, 0.8333, 0.4526], ["N", 0.5, 0.3333, 0.4526], ["N", 0.6667, 0.6667, 0.4526], ["N", 0.8333, 1.0, 0.4526], ["N", 0.6667, 0.1667, 0.4526], ["N", 0.8333, 0.5, 0.4526], ["N", 0.0, 0.8333, 0.4526], ["N", 1.0, 0.3333, 0.4526], ["Ga", 0.1667, 0.6667, 0.4127], ["Ga", 0.3333, 1.0, 0.4127], ["Ga", 0.1667, 0.1667, 0.4127], ["Ga", 0.3333, 0.5, 0.4127], ["Ga", 0.5, 0.8333, 0.4127], ["Ga", 0.5, 0.3333, 0.4127], ["Ga", 0.6667, 0.6667, 0.4127], ["Ga", 0.8333, 1.0, 0.4127], ["Ga", 0.6667, 0.1667, 0.4127], ["Ga", 0.8333, 0.5, 0.4127], ["Ga", 0.0, 0.8333, 0.4127], ["Ga", 1.0, 0.3333, 0.4127], ["N", 0.0, 0.5, 0.3997], ["N", 0.1667, 0.8333, 0.3997], ["N", 0.0, 0.0, 0.3997], ["N", 0.1667, 0.3333, 0.3997], ["N", 0.3333, 0.6667, 0.3997], ["N", 0.3333, 0.1667, 0.3997], ["N", 0.5, 0.5, 0.3997], ["N", 0.6667, 0.8333, 0.3997], ["N", 0.5, 0.0, 0.3997], ["N", 0.6667, 0.3333, 0.3997], ["N", 0.8333, 0.6667, 0.3997], ["N", 0.8333, 0.1667, 0.3997], ["Ga", 0.0, 0.5, 0.3598], ["Ga", 0.1667, 0.8333, 0.3598], ["Ga", 0.0, 0.0, 0.3598], ["Ga", 0.1667, 0.3333, 0.3598], ["Ga", 0.3333, 0.6667, 0.3598], ["Ga", 0.3333, 0.1667, 0.3598], ["Ga", 0.5, 0.5, 0.3598], ["Ga", 0.6667, 0.8333, 0.3598], ["Ga", 0.5, 0.0, 0.3598], ["Ga", 0.6667, 0.3333, 0.3598], ["Ga", 0.8333, 0.6667, 0.3598], ["Ga", 0.8333, 0.1667, 0.3598], ["N", 0.1667, 0.6667, 0.3468], ["N", 0.3333, 1.0, 0.3468], ["N", 0.1667, 0.1667, 0.3468], ["N", 0.3333, 0.5, 0.3468], ["N", 0.5, 0.8333, 0.3468], ["N", 0.5, 0.3333, 0.3468], ["N", 0.6667, 0.6667, 0.3468], ["N", 0.8333, 1.0, 0.3468], ["N", 0.6667, 0.1667, 0.3468], ["N", 0.8333, 0.5, 0.3468], ["N", 0.0, 0.8333, 0.3468], ["N", 1.0, 0.3333, 0.3468], ["H", 0.3333, 1.0, 0.326], ["H", 0.1667, 0.1667, 0.326], ["H", 0.3333, 0.5, 0.326], ["H", 0.5, 0.8333, 0.326], ["H", 0.6667, 0.6667, 0.326], ["H", 0.6667, 0.1667, 0.326], ["H", 0.8333, 0.5, 0.326], ["H", 0.0, 0.8333, 0.326], ["H", 1.0, 0.3333, 0.326], ["Ga", 0.9842, 0.4743, 0.0011], ["Ga", 0.1638, 0.8376, 1.0], ["Ga", 0.0011, 0.0042, 0.9977], ["Ga", 0.1807, 0.3345, 0.9992], ["Ga", 0.3163, 0.6604, 0.0003], ["Ga", 0.3561, 0.1719, 1.0], ["Ga", 0.5023, 0.5087, 0.9988], ["Ga", 0.6629, 0.8355, 0.0077], ["Ga", 0.5142, 0.0123, 0.999], ["Ga", 0.6457, 0.3238, 0.9995], ["Ga", 0.8407, 0.6666, 0.9992], ["Ga", 0.8433, 0.1932, 0.9985], ["N", 0.1493, 0.6606, 0.0125], ["N", 0.3384, 0.9959, 0.013], ["N", 0.1754, 0.1628, 0.011], ["N", 0.3373, 0.5066, 0.013], ["N", 0.4909, 0.83, 0.013], ["N", 0.4988, 0.3484, 0.0157], ["N", 0.6735, 0.6714, 0.0125], ["N", 0.8334, 0.0105, 0.0108], ["N", 0.6725, 0.1732, 0.0143], ["N", 0.8237, 0.4922, 0.0124], ["N", 0.9982, 0.8382, 0.0127], ["N", 0.0162, 0.3309, 0.0156], ["Ga", 0.1636, 0.6658, 0.0525], ["Ga", 0.3341, 0.9995, 0.0526], ["Ga", 0.1686, 0.1666, 0.0517], ["Ga", 0.3338, 0.5002, 0.0526], ["Ga", 0.4957, 0.8329, 0.0534], ["Ga", 0.5, 0.3352, 0.0539], ["Ga", 0.6671, 0.6638, 0.0532], ["Ga", 0.8366, 0.0048, 0.0527], ["Ga", 0.6675, 0.1677, 0.0532], ["Ga", 0.8313, 0.4983, 0.0524], ["Ga", 0.9998, 0.8342, 0.0525], ["Ga", 0.0025, 0.3331, 0.0539], ["N", 0.0, 0.5, 0.0659], ["N", 0.1667, 0.8333, 0.0659], ["N", 0.0, 0.0, 0.0659], ["N", 0.1667, 0.3333, 0.0659], ["N", 0.3333, 0.6667, 0.0659], ["N", 0.3333, 0.1667, 0.0659], ["N", 0.5, 0.5, 0.0659], ["N", 0.6667, 0.8333, 0.0659], ["N", 0.5, 0.0, 0.0659], ["N", 0.6667, 0.3333, 0.0659], ["N", 0.8333, 0.6667, 0.0659], ["N", 0.8333, 0.1667, 0.0659], ["Ga", 0.0, 0.5, 0.1058], ["Ga", 0.1667, 0.8333, 0.1058], ["Ga", 0.0, 0.0, 0.1058], ["Ga", 0.1667, 0.3333, 0.1058], ["Ga", 0.3333, 0.6667, 0.1058], ["Ga", 0.3333, 0.1667, 0.1058], ["Ga", 0.5, 0.5, 0.1058], ["Ga", 0.6667, 0.8333, 0.1058], ["Ga", 0.5, 0.0, 0.1058], ["Ga", 0.6667, 0.3333, 0.1058], ["Ga", 0.8333, 0.6667, 0.1058], ["Ga", 0.8333, 0.1667, 0.1058], ["N", 0.1667, 0.6667, 0.1188], ["N", 0.3333, 1.0, 0.1188], ["N", 0.1667, 0.1667, 0.1188], ["N", 0.3333, 0.5, 0.1188], ["N", 0.5, 0.8333, 0.1188], ["N", 0.5, 0.3333, 0.1188], ["N", 0.6667, 0.6667, 0.1188], ["N", 0.8333, 1.0, 0.1188], ["N", 0.6667, 0.1667, 0.1188], ["N", 0.8333, 0.5, 0.1188], ["N", 0.0, 0.8333, 0.1188], ["N", 1.0, 0.3333, 0.1188], ["Ga", 0.1667, 0.6667, 0.1587], ["Ga", 0.3333, 1.0, 0.1587], ["Ga", 0.1667, 0.1667, 0.1587], ["Ga", 0.3333, 0.5, 0.1587], ["Ga", 0.5, 0.8333, 0.1587], ["Ga", 0.5, 0.3333, 0.1587], ["Ga", 0.6667, 0.6667, 0.1587], ["Ga", 0.8333, 1.0, 0.1587], ["Ga", 0.6667, 0.1667, 0.1587], ["Ga", 0.8333, 0.5, 0.1587], ["Ga", 0.0, 0.8333, 0.1587], ["Ga", 1.0, 0.3333, 0.1587], ["N", 0.0, 0.5, 0.1717], ["N", 0.1667, 0.8333, 0.1717], ["N", 0.0, 0.0, 0.1717], ["N", 0.1667, 0.3333, 0.1717], ["N", 0.3333, 0.6667, 0.1717], ["N", 0.3333, 0.1667, 0.1717], ["N", 0.5, 0.5, 0.1717], ["N", 0.6667, 0.8333, 0.1717], ["N", 0.5, 0.0, 0.1717], ["N", 0.6667, 0.3333, 0.1717], ["N", 0.8333, 0.6667, 0.1717], ["N", 0.8333, 0.1667, 0.1717], ["Ga", 0.0, 0.5, 0.2116], ["Ga", 0.1667, 0.8333, 0.2116], ["Ga", 0.0, 0.0, 0.2116], ["Ga", 0.1667, 0.3333, 0.2116], ["Ga", 0.3333, 0.6667, 0.2116], ["Ga", 0.3333, 0.1667, 0.2116], ["Ga", 0.5, 0.5, 0.2116], ["Ga", 0.6667, 0.8333, 0.2116], ["Ga", 0.5, 0.0, 0.2116], ["Ga", 0.6667, 0.3333, 0.2116], ["Ga", 0.8333, 0.6667, 0.2116], ["Ga", 0.8333, 0.1667, 0.2116], ["N", 0.1667, 0.6667, 0.2246], ["N", 0.3333, 1.0, 0.2246], ["N", 0.1667, 0.1667, 0.2246], ["N", 0.3333, 0.5, 0.2246], ["N", 0.5, 0.8333, 0.2246], ["N", 0.5, 0.3333, 0.2246], ["N", 0.6667, 0.6667, 0.2246], ["N", 0.8333, 1.0, 0.2246], ["N", 0.6667, 0.1667, 0.2246], ["N", 0.8333, 0.5, 0.2246], ["N", 0.0, 0.8333, 0.2246], ["N", 1.0, 0.3333, 0.2246], ["H", 0.3333, 1.0, 0.2454], ["H", 0.1667, 0.1667, 0.2454], ["H", 0.3333, 0.5, 0.2454], ["H", 0.5, 0.8333, 0.2454], ["H", 0.6667, 0.6667, 0.2454], ["H", 0.6667, 0.1667, 0.2454], ["H", 0.8333, 0.5, 0.2454], ["H", 0.0, 0.8333, 0.2454], ["H", 1.0, 0.3333, 0.2454], ["O", 0.8462, 0.6353, 0.607], ["La", 0.7327, 0.4379, 0.878], ["O", 0.4662, 0.6251, 0.6761], ["La", 0.0641, 0.6809, 0.6336], ["O", 0.9842, 0.0583, 0.8474], ["La", 0.3935, 0.0095, 0.6303], ["N", 0.6347, 0.3987, 0.9224], ["O", 0.2325, 0.8599, 0.6639], ["N", 0.7544, 0.2094, 0.73], ["O", 0.2979, 0.0742, 0.849], ["O", 0.8136, 0.9546, 0.6559], ["O", 0.4335, 0.5903, 0.7509], ["La", 0.3113, 0.6592, 0.7928], ["O", 0.5613, 0.5131, 0.8674], ["O", 0.9595, 0.4637, 0.6089], ["N", 0.4488, 0.3577, 0.7177], ["La", 0.7245, 0.9109, 0.9453], ["La", 0.3653, 0.3258, 0.6726], ["O", 0.0579, 0.3334, 0.8552], ["O", 0.4923, 0.2361, 0.6561], ["O", 0.5173, 0.5371, 0.9607], ["Mg", 0.2468, 0.9062, 0.8228], ["N", 0.1726, 0.5593, 0.6554], ["O", 0.6402, 0.1973, 0.8716], ["O", 0.6934, 0.7162, 0.7158], ["La", 0.8277, 0.1455, 0.8665], ["O", 0.4997, 0.125, 0.7682], ["O", 0.253, 0.4654, 0.9085], ["La", 0.5866, 0.712, 0.8865], ["O", 0.7759, 0.7624, 0.9166], ["O", 0.6111, 0.9078, 0.8648], ["N", 0.0566, 0.509, 0.7826], ["O", 0.9198, 0.7583, 0.6609], ["Mg", 0.4951, 0.5647, 0.7133], ["La", 0.619, 0.1721, 0.6877], ["Mg", 0.1518, 0.1589, 0.6184], ["O", 0.1662, 0.864, 0.9625], ["O", 0.4966, 0.7533, 0.925], ["La", 0.5863, 0.2159, 0.8129], ["O", 0.0168, 0.9664, 0.707], ["La", 0.6873, 0.3811, 0.6258], ["La", 0.0153, 0.3072, 0.8041], ["O", 0.7566, 0.1263, 0.8176], ["O", 0.5814, 0.9945, 0.9643], ["N", 0.7694, 0.1093, 0.7145], ["Mg", 0.9976, 0.5523, 0.7477], ["La", 0.2785, 0.731, 0.6929], ["O", 0.1591, 0.746, 0.9102], ["La", 0.4045, 0.2745, 0.9344], ["La", 0.0419, 0.899, 0.9269], ["La", 0.1383, 0.5502, 0.8766], ["O", 0.359, 0.8296, 0.7627], ["O", 0.1503, 0.1301, 0.9082], ["La", 0.9129, 0.7298, 0.7071], ["Mg", 0.6025, 0.9254, 0.8246], ["O", 0.4803, 0.9307, 0.7107], ["O", 0.2655, 0.6388, 0.9635], ["La", 0.0039, 0.5643, 0.9419], ["O", 0.1439, 0.1765, 0.6581], ["N", 0.0848, 0.1817, 0.7761], ["N", 0.8969, 0.3383, 0.9681], ["N", 0.2799, 0.7775, 0.6031], ["La", 0.9622, 0.9639, 0.8021], ["O", 0.831, 0.5749, 0.7489], ["O", 0.8052, 0.9333, 0.7624], ["O", 0.4275, 0.0722, 0.9169], ["O", 0.4487, 0.9654, 0.8243], ["La", 0.5612, 0.547, 0.8208], ["O", 0.7666, 0.434, 0.8315], ["La", 0.9662, 0.1076, 0.7337], ["Mg", 0.7123, 0.0078, 0.6284], ["O", 0.9958, 0.9708, 0.6113], ["La", 0.9936, 0.3248, 0.6423], ["La", 0.6851, 0.2232, 0.9352], ["O", 0.8512, 0.1628, 0.6085], ["La", 0.6798, 0.6929, 0.764], ["N", 0.5696, 0.1767, 0.6002], ["La", 0.5983, 0.9877, 0.7539], ["La", 0.956, 0.6266, 0.8076], ["La", 0.0561, 0.2682, 0.9291], ["La", 0.6316, 0.3446, 0.7448], ["O", 0.5705, 0.993, 0.6544], ["O", 0.5552, 0.7571, 0.8046], ["O", 0.1629, 0.7055, 0.8379], ["La", 0.7496, 0.7406, 0.63], ["O", 0.7989, 0.3426, 0.6607], ["Mg", 0.692, 0.5827, 0.9406], ["N", 0.499, 0.211, 0.9714], ["O", 0.1868, 0.3532, 0.6111], ["O", 0.5318, 0.5138, 0.6143], ["Mg", 0.0021, 0.9799, 0.6644], ["La", 0.4297, 0.9956, 0.8727], ["La", 0.3575, 0.8617, 0.9405], ["O", 0.6231, 0.8308, 0.6079], ["O", 0.8633, 0.6602, 0.9617], ["La", 0.3284, 0.3527, 0.766], ["O", 0.107, 0.71, 0.7237], ["N", 0.1183, 0.8794, 0.7915], ["La", 0.3616, 0.6037, 0.6294], ["O", 0.8092, 0.0935, 0.9171], ["N", 0.9342, 0.4243, 0.9037], ["O", 0.2238, 0.3443, 0.9623], ["O", 0.3076, 0.4482, 0.8094], ["La", 0.1965, 0.2077, 0.8609], ["Mg", 0.3588, 0.5546, 0.9431], ["La", 0.6566, 0.8848, 0.6905], ["O", 0.9721, 0.0053, 0.9599], ["O", 0.7993, 0.7169, 0.8064], ["N", 0.5461, 0.399, 0.7859], ["La", 0.249, 0.9395, 0.7532]]}, "definitions": "The barrier for holes is the channel's valence edge less the insulator's, and that for electrons is the insulator's conduction edge less the channel's. By our own rule, the glass's valence edge passes over one filled level for every 20 anions, which in oxides usually puts it 0.2 to 0.7 eV under the highest, and with nitrogen can put it further. Its conduction edge passes over up to as many empty levels that are spread over fewer than ten atoms.", "run_times": ["r²SCAN and HSE06 on the channel's crystal (4 atoms): 11 s on 16 vCPUs (Intel Xeon).", "melt, quench and vibrations of the glass with PET-MAD, 6 runs (91 atoms): 867 to 961 s each on 4 vCPUs (Intel Xeon).", "r²SCAN relaxation of the glass in the DFT code, 6 runs (91 atoms): 264 to 582 s each on 16 vCPUs (Intel Xeon).", "levels of the glass in the DFT code, once with HSE06 and twice with dielectric-dependent PBE0, 6 runs (91 atoms): 442 to 531 s each on 16 vCPUs (Intel Xeon).", "melt and quench of the insulator on the channel with PET-MAD, 10 runs (278 atoms): 821 to 1,419 s each on 16 vCPUs (AMD EPYC, Intel Xeon).", "r²SCAN relaxation of the stack in the DFT code, 10 runs (368 atoms): 492 to 2,160 s each on 16 vCPUs (Intel Xeon)."]}